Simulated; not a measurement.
{"formula": "Sc2Ni9Al", "space_group": "P4/mmm", "property": "magnetic ground state among collinear orders", "method": {"name": "r²SCAN", "program": "dft", "known_error": "On metals of V to Ni other than oxides and halides in our tests, it told rightly whether a magnet has a net moment or is an antiferromagnet in 82 of 96, made strong magnets' net moments 14% too large on average, and gave moments to 13 of 22 that have no magnetic order. Its competing phases and elements may have used any of our builds. Put on one zero, their energies agreed within 0.13 meV per atom in nine of ten, but about one magnetic run in fifty ended in another state."}, "notes": ["The moments are spins alone, and a site's is that within a sphere whose radius is about 0.4 of its atom's shortest bond.", "A label such as Ni1 counts that element's sites, in the structure's order.", "Moments that are too large can reverse the polarisation's sign, as they do in iron.", "In our tests r²SCAN made most magnetic metals' net moments too large, a few by over half. A weak moment can be several times too large, and even a large one may not be real."], "caution": "Some of these results are doubtful; see the notes after them.", "values": {"magnetic_order": "ferromagnetic", "kind_of_order_is_decided_in_this_method": true, "net_moment_μB_per_formula_unit": 2.05, "magnetisation_T": 0.17, "site_moments_μB": {"Sc": -0.08, "Ni1": 0.42, "Ni2": 0.27, "Ni3": 0.25, "Ni4": 0.33, "Al": -0.03}, "spin_polarisation_at_fermi_level_percent": -75, "list_of_orders": [{"order": "parallel spins", "energy_meV_per_magnetic_atom": 0}, {"order": "no moments", "energy_meV_per_magnetic_atom": 19.6}]}, "structure": {"cell": {"a": 3.64, "c": 10.784}, "sites": [["Sc", "2g", 0, 0, 0.3283], ["Ni", "1c", 0.5, 0.5, 0], ["Ni", "2e", 0, 0.5, 0.5], ["Ni", "2h", 0.5, 0.5, 0.3274], ["Ni", "4i", 0, 0.5, 0.1546], ["Al", "1a", 0, 0, 0]], "relaxed_in": "r²SCAN", "starting_structure": "a calculated one from the Alexandria database"}, "ground_state": {"method": "r²SCAN", "program": "dft", "energy_above_hull_meV_per_atom": 25}, "notes_on_the_results": {"notes": ["By their coarse meshes of k-points, the list's energies can be several meV off.", "The polarisation is averaged over about 0.1 eV, and is negative since it favours the minority spin.", "DFT often gives a metal weak moments that the real one lacks, so this one's may not be real.", "This is the lowest state found from 11 collinear starts. The list's distances and energies, per Ni, are from rougher runs with fewer k-points, on the structure relaxed from parallel spins. With the two compared states relaxed and with the full k-points, the best other state lies 20 meV per Ni higher."]}}